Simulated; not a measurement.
{"formula": "Rb4TlF5", "space_group": "I4", "property": "spin–orbit splittings at the band edges", "method": {"name": "r²SCAN with spin–orbit coupling", "program": "dft", "known_error": "In our tests on 11 semiconductors with no atom heavier than tellurium, r²SCAN's split-off energies were typically 5% under the measured ones (in Carrier and Wei, arXiv:cond-mat/0403409), while its gaps are usually too narrow, and its spin splittings have had only one test against measurement (Sakano et al., arXiv:1205.3005)."}, "notes": ["The bands, and so the gap, were made self-consistent with spin–orbit coupling, with no atom moved.", "Coordinates of k are in the reciprocal axes of the conventional cell.", "The remaining notes are on the crystal's structure and ground state.", "Without spin–orbit coupling, the gap in r²SCAN of a halide of Tl or Pb is typically about 10% too narrow.", "With spin–orbit coupling a gap in r²SCAN is usually too narrow, so it needn't be nearer the real one than the gap without."], "structure": {"cell": {"a": 8.848, "c": 5.681}, "sites": [["Rb", "8c", 0.1006, 0.2983, 0], ["Tl", "2a", 0, 0, 0.5158], ["F", "2a", 0, 0, 0.0904], ["F", "8c", 0.0983, 0.2992, 0.497]], "relaxed_in": "r²SCAN", "starting_structure": "a calculated one from the Open Quantum Materials Database"}, "values": {"r²SCAN_gap_without_the_coupling_eV": 5.01, "r²SCAN_gap_with_the_coupling_eV": 4.65, "valence_top_at": "zone-boundary point k = (0.5, 0.5, 0.5)", "conduction_bottom_at": "near k = (0.33, 0, 0.5)", "valence_spin_splitting_meV": 0, "conduction_spin_splitting_meV": 28, "conduction_spin_splitting_coefficient_α_eV_Å": 0.13}, "ground_state": {"method": "r²SCAN", "program": "dft", "energy_above_hull_meV_per_atom": 6, "magnetic_order": "none"}, "notes_on_the_results": {"notes": ["Without the coupling, the conduction edge at the zone-boundary point k = (0.5, 0.5, 0) has three levels within 1.28 eV. With it, the second pair of levels there lies 1.01 eV higher than the first, and the third 1.65 eV higher. The closest fit to one threefold level has a split-off energy of 856 meV. That doesn't count as a value, since levels so far apart may be unrelated, and fit by chance.", "Without the coupling, the valence edge isn't a threefold level that lies clear of the other bands, so it gets no split-off energy.", "Spins at the valence edge: the band's two branches lie within 1 meV of each other. The edge is a valley away from the k-points at which time reversal makes them meet, so it has no linear coefficient.", "Spins at the conduction edge: the band's two branches lie 28 meV apart. The edge lies 0.118 Å⁻¹ from the zone-boundary point k = (0.5, 0, 0.5), where time reversal makes them meet, and 7.9 meV lower than the band there. Near that point they part by 2αk, with a linear coefficient α of 0.13 eV Å roughly along [1 0 0] and next to nothing across it. The spins keep mostly to one axis, roughly along [3 −3 −1]. Their component along it makes up 90% of their squared length, with each direction of k weighted by its splitting squared. The points that are equivalent to it, or nearly, have other axes, and over them all the share is 49%. Rashba's pattern makes up 10% of the spins' squared length, with the same weights."]}, "run_times": {"this_property": ["r²SCAN+SOC single point with band energies (10 atoms, 45 k-points, with a search for the band edges over many further k-points): 15 s on 16 vCPUs (AMD EPYC)."]}}